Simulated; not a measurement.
{"formula": "Ga4Se3S", "space_group": "P6_3mc", "property": "point defect", "of": {"defect": "Se vacancy", "site": ["Se", "2a", 0, 0, 0.3597]}, "method": {"name": "HSE06 supercell at one k-point, with the atoms held where r²SCAN+rVV10 left them after a search in PBEsol, and corrected for its size", "program": "VASP 6.6.1, with our DFT code for the band gap and the permittivities, and pydefect 0.10.1 for the correction", "known_error": "Seven anion vacancies' levels were 0.5 eV from measured ones on average."}, "notes": ["Charges from +2 to −2 were calculated, in a supercell of 144 atoms whose images lie 11.1 Å apart. There, at one mean-value k-point, away from Γ, VASP relaxed 16 defect structures with PBEsol, and then, with r²SCAN+rVV10, the best at each charge that the defect held. A relaxation stops, often at its first step in the second functional, once it is predicted to gain under 4 meV more in the first or 8 meV in the second, and that gain is counted. One that runs out of steps may have up to 50 meV left. The size correction (after Kumagai and Oba) uses a static permittivity taken as 5.9 to 10.2 by axis. In our DFT code's perturbation theory with r²SCAN a polar vibration is too near zero in frequency to fix the permittivity, and that vibration is taken as real and very soft. Of three sites it is on the one that is lowest at a charge of 0, by 0.00 and 0.01 eV in PBEsol. Its other charges were started only there, and on another site its levels may differ.", "The remaining notes are on the crystal's structure and ground state.", "The gap in r²SCAN+rVV10 is typically 20 to 30% too narrow, by our tests."], "caution": "Some of these results are doubtful; see the notes after them.", "structure": {"cell": {"a": 3.712, "c": 31.907}, "sites": [["Ga", "2a", 0, 0, 0], ["Ga", "2a", 0, 0, 0.0763], ["Ga", "2b", "1/3", "2/3", 0.2467], ["Ga", "2b", "1/3", "2/3", 0.3228], ["Se", "2a", 0, 0, 0.2098], ["Se", "2a", 0, 0, 0.3597], ["Se", "2b", "1/3", "2/3", 0.9632], ["S", "2b", "1/3", "2/3", 0.108]], "relaxed_in": "r²SCAN+rVV10", "starting_structure": "a calculated one, made by putting other elements into a structure from the Materials Project or the Crystallography Open Database and relaxing it with the learned potential PET-OMat"}, "values": {"host_band_gap_eV": 1.98, "stable_charges": [0, -1, -2], "transition_levels": [{"charges": "0/-1", "above_valence_band_eV": 1.41, "below_conduction_band_eV": 0.57}, {"charges": "-1/-2", "above_valence_band_eV": 1.71, "below_conduction_band_eV": 0.27}]}, "ground_state": {"method": "r²SCAN+rVV10", "program": "our DFT code", "energy_above_hull_meV_per_atom": 8, "magnetic_order": "none"}, "notes_on_the_results": {"notes": ["VASP then ran HSE06 on three of the defect's structures and on the perfect cell, with the atoms held. Those are the states that were stable in r²SCAN or might become so, and the hybrid hasn't tested any other charge. The valence-band top is the perfect cell's highest level, moved by r²SCAN's step from its k-point to the true top, and the gap of 2.0 eV is HSE06's by our DFT code.", "As the Fermi level rises through the gap, the defect's charge goes from 0 to −1, then −2. (0/−1) lies 1.41 eV above the valence-band top and 0.57 eV below the conduction-band bottom. (−1/−2) lies 1.71 eV above the valence-band top and 0.27 eV below the conduction-band bottom. No positive state was found to be stable in the gap.", "Counting from the valence-band top, the study from r²SCAN+rVV10's energies, in the same gap, has (0/−1) at 1.25 eV; (−1/−2) at 1.47 eV.", "At a charge of 0, its 3 nearest Ga (at first 2.45 Å away) move about 0.3 Å inwards. At a charge of −1, with one unpaired electron and 42% of the atoms' spin on two Ga, its 3 nearest Ga (at first 2.45 Å away) move by 0.3 to 0.6 Å inwards. At a charge of −2, its 3 nearest Ga (at first 2.45 Å away) move by 0.2 to 0.8 Å inwards.", "That near the conduction-band bottom, and at so high a charge, (−1/−2) may not lie in the gap at all, given the error of the correction for the cell's size."]}, "run_times": {"this_property": ["Our DFT code, r²SCAN single point, 2 runs (16 atoms): 29 s (36 k-points) and 29 s (200 k-points) on 4 vCPUs (AMD EPYC).", "Our DFT code, r²SCAN single point with band energies, 4 runs (16 atoms): from 13 s (64 k-points, bands at 4 k-points) to 38 s (36 k-points, bands at 42 k-points) on 4 vCPUs, summing to 99 s.", "Our DFT code, HSE06 single point with band energies (16 atoms, 36 k-points, bands at 1 k-point): 1.7 min on 16 vCPUs (Intel Xeon).", "Our DFT code, r²SCAN DFPT Γ-point phonons, permittivity and Born charges with their ground state (16 atoms, 64 k-points, 200-point k-mesh for the density and further k-points of its own for the field's response): 5.1 min on 4 vCPUs (AMD EPYC 9R45).", "pydefect, finite-size charge corrections, 15 runs: 2 to 4 s each on 4 vCPUs, summing to 45 s.", "Its runs, timed or not, include those on the perfect crystal, and the semilocal search for the defect's structures."]}}